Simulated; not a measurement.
{"formula": "PdIn", "space_group": "Pm-3m", "property": "relaxed structure and ground state", "method": {"name": "LDA", "program": "dft", "in_general": "The crystal is relaxed with density functional theory in a plane-wave PAW code, using LDA, the local density approximation, with spin. DFT starts from a learned potential's guess (PET-MAD or PET-OMat) where that lies near the starting structure, and from the starting structure too where the guess goes far. A few collinear magnetic orders are tried wherever a moment survives, and the relaxation keeps the starting symmetry unless such an order lowers it. All this is at 0 K, for perfectly ordered crystals, without zero-point energy, spin–orbit coupling, a Hubbard U or long-range dispersion forces.", "caveats": ["Its PAW files were made for PBE, and in tests two programs' LDA formation energies typically differed by 0.01 eV per atom, and by 0.02 in oxides."]}, "values": {"volume_Å3_per_atom": 16.61, "density_g_per_cm3": 11.06, "formation_energy_eV_per_atom": -0.541, "band_gap_eV": 0.0, "magnetic_order": "none"}, "structure": {"cell": {"a": 3.214}, "sites": [["Pd", "1a", 0, 0, 0], ["In", "1b", 0.5, 0.5, 0.5]], "relaxed_in": "LDA", "starting_structure": "a calculated one from the Materials Project", "before_relaxation": {"space_group": "Pm-3m", "cell": {"a": 3.272}, "sites": [["Pd", "1a", 0, 0, 0], ["In", "1b", 0.5, 0.5, 0.5]]}}, "notes_on_the_results": {"notes": ["Relaxed PdIn: space group Pm-3m, 2 atoms in the primitive cell, 16.61 Å³ per atom, 11.06 g/cm³", "Neighbours: Pd has 8 In at 2.78 Å and 6 Pd at 3.21 Å. In has 8 Pd at 2.78 Å and 6 In at 3.21 Å.", "Formation energy: −0.541 eV per atom, from fcc Pd (space group Fm-3m) and tetragonal In (space group I4/mmm).", "Magnetism: no moments. No lower state came from starting with parallel spins.", "Band gap (LDA): none, so it is a metal. The density of states at the Fermi level, averaged over about 0.1 eV, is 0.34 per eV per atom."]}, "run_times": {"this_calculation": ["LDA single point, 4 runs (2 atoms): from 3 s (256 k-points, spin-polarised) to 4 s (1,458 k-points, spin-polarised, light settings) on 4 vCPUs (AMD EPYC), summing to 14 s.", "LDA relaxation, 2 runs (2 atoms): 5 s (2,916 k-points, 5 steps) and 7 s (6,912 k-points, 4 steps) on 4 vCPUs (AMD EPYC).", "LDA single point with band energies (2 atoms, 1,372 k-points, bands at 231 k-points): 4 s on 4 vCPUs (AMD EPYC).", "Together these used 2.0 vCPU-minutes."]}}